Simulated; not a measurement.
{"formula": "Pd2CuAg5", "space_group": "Pbam", "property": "relaxed structure and formation energy", "method": {"name": "r²SCAN", "program": "dft", "known_error": "On alloys and other crystals with few anions or none in our tests, it missed measured formation enthalpies by 0.05 eV per atom and volumes by 1.5% on average. Its competing phases and elements may have used any of our builds. Put on one zero, their energies agreed within 0.13 meV per atom in nine of ten, but about one magnetic run in fifty ended in another state."}, "notes": ["A learned potential took the relaxation's first steps, and DFT finished it. No distortion of lower symmetry was looked for, except any that an order of spins or orbitals brings, so the crystal may be unstable against one.", "The hull is built from a list of measured and predicted phases of these elements, in the same method. Most of those were relaxed by a learned potential and then loosely by DFT, which in a few left the potential's cell as it was.", "In our tests the cohesive energies of 22 transition metals missed by 0.4 eV per atom on average, and a compound carries its elements' errors in proportion.", "The states at the Fermi level are averaged over about 0.1 eV.", "A label such as Ag1 counts that element's sites, in the structure's order.", "The formation energy is relative to fcc Pd (ferromagnetic in r²SCAN, unlike the real metal; the moments lower that metal by about 10 meV per Pd atom), fcc Cu and fcc Ag.", "Our list of phases has no other structure of this formula, so none was compared."], "structure": {"cell": {"a": 5.684, "b": 11.34, "c": 3.955}, "sites": [["Pd", "4g", 0.2362, 0.1198, 0], ["Cu", "2b", 0, 0, 0.5], ["Ag", "2d", 0, 0.5, 0.5], ["Ag", "4g", 0.2468, 0.3761, 0], ["Ag", "4h", 0.008, 0.7529, 0.5]], "relaxed_in": "r²SCAN", "before_relaxation": {"source": "a calculated one from the Alexandria database", "space_group": "Pbam", "cell": {"a": 5.716, "b": 11.413, "c": 4.063}, "sites": [["Pd", "4g", 0.2358, 0.12, 0], ["Cu", "2b", 0, 0, 0.5], ["Ag", "2d", 0, 0.5, 0.5], ["Ag", "4g", 0.2446, 0.3755, 0], ["Ag", "4h", 0.0094, 0.7535, 0.5]]}}, "values": {"formation_energy_eV_per_atom": -0.04, "energy_above_hull_meV_per_atom": 40, "cohesive_energy_eV_per_atom": 3.35, "band_gap_eV": 0.0, "states_at_fermi_level_per_eV_per_atom": 0.31, "unenhanced_sommerfeld_coefficient_mJ_per_K2_per_mol_of_atoms": 0.74, "density_g_per_cm3": 10.63, "volume_Å3_per_atom": 15.93, "magnetic_order": "none", "dimensions_of_bonding": 3, "is_polar": false, "nearest_neighbours_Å": {"Pd–Cu": 2.75, "Pd–Ag": 2.77, "Ag–Ag": 2.79}, "neighbours": {"Pd": "2 Cu at 2.75 Å and 10 Ag at 2.77 to 2.91 Å [cuboctahedron]", "Cu": "4 Pd at 2.75 Å and 8 Ag (2 at 2.80, 4 at 2.82 and 2 at 2.84 Å) [cuboctahedron]", "Ag1": "6 Ag (4 at 2.80 and 2 at 2.87 Å), 4 Pd at 2.83 Å and 2 Cu at 2.84 Å [cuboctahedron]", "Ag2": "4 Pd at 2.77 to 2.91 Å, 6 Ag (2 at 2.79, 2 at 2.80 and 2 at 2.85 Å) and 2 Cu at 2.82 Å [cuboctahedron]", "Ag3": "7 Ag at 2.79 to 2.87 Å, 1 Cu at 2.80 Å and 4 Pd (2 at 2.81 and 2 at 2.88 Å) [cuboctahedron]"}, "shortest_distances_of_other_pairs_Å": {"Pd–Pd": 3.82, "Cu–Cu": 3.95}, "lowest_mixture_of_other_formulas": [{"formula": "PdAg3", "space_group": "P4/mmm", "share_of_atoms": 0.833, "formation_energy_eV_per_atom": -0.075, "structure_is_by_analogy": true}, {"formula": "PdCu3", "space_group": "P4/mmm", "share_of_atoms": 0.167, "formation_energy_eV_per_atom": -0.102, "structure_is_from": "the Materials Project"}], "energy_above_that_mixture_meV_per_atom": 40}, "notes_on_the_results": {"notes": ["No lower state came from starting with parallel spins."]}, "run_times": {"relaxation_and_ground_state": ["The learned potential PET-MAD, first guess at the structure, which DFT may not use (16 atoms): 16 s on 4 vCPUs (Intel Xeon).", "r²SCAN single point, 2 runs (16 atoms): 25 s (150 k-points, light settings) and 33 s (32 k-points, spin-polarised) on 4 vCPUs (Intel Xeon).", "r²SCAN single point, 3 runs (16 atoms): from 7 s (150 k-points, spin-polarised, light settings) to 28 s (324 k-points) on 16 vCPUs, summing to 50 s.", "r²SCAN relaxation (16 atoms, 160 k-points, 5 steps): 18 s on 16 vCPUs (Intel Xeon).", "r²SCAN single point with band energies (16 atoms, 180 k-points, bands at 153 k-points): 23 s on 16 vCPUs (AMD EPYC).", "Together these used 29 vCPU-minutes."]}}